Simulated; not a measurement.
{"material": "amorphous B₀.₅Si₀.₅O₁.₅N₀.₁₇ on GaN", "family": "amorphous insulators on GaN and silicon carbide", "design": {"channel": "GaN", "host": "Si", "guest": "B", "share": 0.5, "nitrogen": 0.1}, "what": "band alignment of amorphous B₀.₅Si₀.₅O₁.₅N₀.₁₇ on GaN(0001)", "method": "The line-up is the mean of 10 stacks in r²SCAN, and the insulator's edges are the median of 6 vibrating cells in dielectric-dependent PBE0. All were quenched with the learned potential PET-MAD. The channel's edges are HSE06's, with spin–orbit coupling. The code is our DFT code, but for the channel's lattice and spin–orbit shift and the permittivity, which are VASP's. The interfaces are abrupt, with no interlayer. A stack has a gap if r²SCAN gives it over 0.3 eV at its one k-point. The others are averaged in, and the barriers are unsound if they are the majority. The optical permittivity is from r²SCAN in VASP.", "check_against_measurements": {"summary": "Barriers for holes were compared with 18 photoemission values from three groups, mostly of simple oxides on GaN. A change of insulator within one group's values was 0.63 eV off, against 1.03 eV for predicting no change, but among the metal oxides alone it was hardly better than predicting no change. Barriers for electrons failed the same check (1.6 eV off, no better than no change), and oxynitrides, the interface's own dipole and the other properties are unchecked.", "properties": {"barrier for holes": {"bar": "missed, with an error in a change of 0.63 eV, where 0.5 was allowed and predicting no change gives 1.03", "least_change_taken_as_resolved": "0.65 eV"}}, "failed": {"barrier for electrons": "an error in a change of 1.63 eV, against a bar of 0.50 and 1.60 for predicting no change"}}, "caveats": ["The hybrid's gaps of these glasses can miss those of real films by about 2 eV either way. Silica's is 9.9 eV against a measured 8.9 (Afanas'ev and Stesmans, 2000), and MgO's barriers on GaN are 2.3 eV for holes and 0.1 for electrons, against a measured 1.2 and 2.8 (Supardan and colleagues, 2019)."], "caution": "Some of these results are doubtful; see the notes after them.", "against_photoemission": "This very pair wasn't compared. In the check's SiO₂ on GaN, the barrier for holes is within 0.1 eV of the median of 2 series of measurements (whose values span 1.2 eV). Nitrogen moves the valence edge, and this design may miss by another amount.", "percent_of_stacks_with_a_gap": 40.0, "channel_gap_ev": 3.154, "values": {"electron_barrier_ev": null, "hole_barrier_ev": null, "insulator_gap_ev": 8.779, "density_g_cm3": 2.021, "optical_permittivity": 2.222}, "standard_errors_of_sampling": {"electron_barrier_ev": 0.2, "hole_barrier_ev": 0.244, "insulator_gap_ev": 0.189, "density_g_cm3": 0.04, "optical_permittivity": 0.02}, "definitions": "The barrier for holes is the channel's valence edge less the insulator's, and that for electrons is the insulator's conduction edge less the channel's. By our own rule, the glass's valence edge passes over one filled level for every 20 anions, which in oxides usually puts it 0.2 to 0.7 eV under the highest, and with nitrogen can put it further. Its conduction edge passes over up to as many empty levels that are spread over fewer than ten atoms.", "notes_on_the_results": {"known_limit": "Against 12 measured cases on GaN and SiC, ten of this method's conduction edges were within about 0.8 eV, as often high as low. MgO's was about 3 eV too low, and that of an oxide of Al and Ti 1.5 eV too high. So a change in the barrier for electrons between insulators was no better than predicting none. ", "why_null": "Most of this design's stacks have no gap, so charge can cross their interfaces and pin the line-up. The mean barriers are left null, as are those of each stack with no gap."}, "run_times": ["r²SCAN and HSE06 on the channel's crystal in our DFT code (4 atoms): 11 s on 16 vCPUs (Intel Xeon).", "melt, quench and vibrations of the glass with PET-MAD, 6 runs (128 atoms): 2,780 to 3,045 s each on 4 vCPUs (AMD EPYC).", "r²SCAN relaxation of the glass in our DFT code, 6 runs (128 atoms): 94 to 428 s each on 16 vCPUs (AMD EPYC, Intel Xeon).", "levels of the glass in our DFT code, once with HSE06 and twice with dielectric-dependent PBE0, 6 runs (128 atoms): 265 to 539 s each on 16 vCPUs (AMD EPYC, Intel Xeon).", "melt and quench of the insulator on the channel with PET-MAD, 10 runs (310 atoms): 1,288 to 3,826 s each on 16 vCPUs (AMD EPYC).", "r²SCAN relaxation of the stack in our DFT code, 10 runs (400 atoms): 438 to 1,056 s each on 16 vCPUs (AMD EPYC, Intel Xeon)."]}